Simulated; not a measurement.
{"formula": "Cr(BF4)F", "space_group": "C2/c", "property": "band gap and magnetic moments under pressure", "method": {"name": "r²SCAN+U (U = 1 eV on Cr), from cells of slightly less and more volume with the shape and atoms relaxed, at 0 K", "program": "dft", "known_error": "In our tests of r²SCAN on nine mostly stiff crystals without moments, the gap's dE/d ln V was on average 1.0 eV from the measured one and its dE/dP 7 meV per GPa, though a soft crystal's error per GPa can be many times that, and those tests say nothing of a magnet's slopes."}, "notes": ["The remaining notes are on the crystal's structure and ground state.", "In our tests on five chlorides and bromides, the gap in r²SCAN with a U was up to 1.5 eV too narrow. We have tested no fluoride, whose gap may be several eV too narrow.", "r²SCAN+U can choose the wrong magnetic order, or give one to a crystal that really has none."], "caution": "Some of these results are doubtful; see the notes after them.", "values": {"gap_slope_with_pressure_meV_per_GPa": null, "gap_slope_with_log_volume_eV": null, "least_direct_gap_slope_with_log_volume_eV": null, "log_moment_slope_with_log_volume": 0.01, "hydrostatic_bulk_modulus_GPa": 10.0}, "structure": {"cell": {"a": 7.384, "b": 8.145, "c": 7.166, "beta": 117.02}, "sites": [["Cr", "4a", 0, 0, 0], ["B", "4e", 0, 0.3331, 0.25], ["F", "4e", 0, 0.9099, 0.25], ["F", "8f", 0.0798, 0.23, 0.1448], ["F", "8f", 0.1552, 0.4279, 0.3953]], "relaxed_in": "r²SCAN+U (U = 1 eV on Cr)", "starting_structure": "a calculated one from the Alexandria database"}, "ground_state": {"method": "r²SCAN+U", "program": "dft", "energy_above_hull_meV_per_atom": 0, "band_gap_eV": 2.17, "magnetic_order": "ferromagnetic", "kind_of_order_is_decided_in_this_method": false}, "notes_on_the_results": {"notes": ["With 2% less and more volume (steps of 0.02 in ln V), and the shape and atoms relaxed, in the same magnetic order, the pressure changes by +0.20 and −0.20 GPa, which is a bulk modulus of 10.0 GPa. Each 1% of volume changes a by 0.17%, b by 0.87% and c by 0.14%, and the angles too.", "The r²SCAN+U gap changes by −6 meV when squeezed and by +15 meV when stretched. Those make no single slope. The squeezed side alone gives a dE/d ln V of 0.30 eV and the stretched side 0.75, and neither counts as a result.", "The least direct gap changes by −6 meV when squeezed and by +15 meV when stretched. Those make no single slope. The squeezed side alone gives a dE/d ln V of 0.30 eV and the stretched side 0.75, and neither counts as a result.", "The integral of the spin density's size, which is 0.58 μB per atom, changes by −0.01% when squeezed and by +0.02% when stretched, so d ln m/d ln V is 0.01. The net moment doesn't change.", "The remaining notes are on the crystal's structure and ground state.", "The lowest calculated mixture of competing phases rests on the fitted energy of Cr, with which that metal's compounds are usually off by 0.1 eV for each of its atoms, and seldom by over 0.3. Alloys and other metal-rich compounds of Cr are left out in r²SCAN+U, and one of them might lower the mixture.", "The magnetic order is undecided, since the lowest states are too close to rank with confidence.", "The gap depends on the order: in r²SCAN+U and on the same k-points, another state, with opposed spins and no net moment, has a gap that is 0.07 eV wider."]}, "run_times": {"this_property": ["r²SCAN+U relaxation in a fixed cell, 9 runs (14 atoms, 243 k-points, spin-polarised): from 17 s (1 step) to 57 s (6 steps) on 16 vCPUs (AMD EPYC), summing to 5.0 min.", "r²SCAN+U single point with band energies, 3 runs (14 atoms, 243 k-points, bands at 48 k-points, spin-polarised): 14 to 19 s each on 16 vCPUs (AMD EPYC), summing to 50 s.", "Together these used 93 vCPU-minutes."]}}